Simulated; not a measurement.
{"formula": "BaSrLaBiO6", "space_group": "P-1", "property": "band gap under pressure", "method": {"name": "r²SCAN, from cells of slightly less and more volume with the shape and atoms relaxed, at 0 K", "program": "dft", "known_error": "In our tests of r²SCAN on nine mostly stiff crystals without moments, the gap's dE/d ln V was on average 1.0 eV from the measured one and its dE/dP 7 meV per GPa, though a soft crystal's error per GPa can be many times that."}, "notes": ["The slopes leave out spin–orbit coupling, which can change them.", "The remaining notes are on the crystal's structure and ground state.", "The gap in r²SCAN is typically 20 to 30% too narrow, by our tests."], "caution": "The crystal's structure or ground state is in some doubt; see the notes after the results.", "structure": {"cell": {"a": 6.12, "b": 6.2, "c": 8.705, "alpha": 90.3, "beta": 90.54, "gamma": 89.92}, "sites": [["Ba", "2i", 0.0079, 0.5333, 0.75], ["Sr", "2i", 0.4875, 0.0401, 0.7519], ["La", "1a", 0, 0, 0], ["La", "1h", 0.5, 0.5, 0.5], ["Bi", "1b", 0, 0, 0.5], ["Bi", "1e", 0.5, 0.5, 0], ["O", "2i", 0.1003, 0.0134, 0.2669], ["O", "2i", 0.1987, 0.2705, 0.547], ["O", "2i", 0.2244, 0.303, 0.9627], ["O", "2i", 0.2728, 0.8033, 0.5547], ["O", "2i", 0.3138, 0.7807, 0.947], ["O", "2i", 0.4237, 0.5462, 0.234]], "relaxed_in": "r²SCAN", "starting_structure": "a calculated one from the Materials Project"}, "values": {"gap_slope_with_pressure_meV_per_GPa": 36.8, "gap_slope_with_log_volume_eV": -4.27, "least_direct_gap_slope_with_log_volume_eV": -6.06, "hydrostatic_bulk_modulus_GPa": 116}, "ground_state": {"method": "r²SCAN", "program": "dft", "energy_above_hull_meV_per_atom": 11, "band_gap_eV": 2.59, "band_gap_with_spin_orbit_eV": 2.58, "magnetic_order": "none"}, "notes_on_the_results": {"notes": ["With 2% less and more volume (steps of 0.02 in ln V), and the shape and atoms relaxed, the pressure changes by +2.43 and −2.22 GPa, which is a bulk modulus of 116 GPa. Each 1% of volume changes a by 0.30%, b by 0.34% and c by 0.36%, and the angles too.", "The r²SCAN gap changes by +84 meV when squeezed and by −87 meV when stretched, so dE/d ln V is −4.27 eV and dE/dP is 36.8 meV per GPa.", "The least direct gap changes by +122 meV when squeezed and by −120 meV when stretched, so its dE/d ln V is −6.06 eV and its dE/dP is 52.2 meV per GPa.", "The remaining notes are on the crystal's structure and ground state.", "Learned potentials relaxed some other structures of this formula and put them higher, and DFT didn't calculate them, so one may still be lower."]}, "run_times": {"this_property": ["r²SCAN relaxation in a fixed cell, 9 runs (20 atoms, 108 k-points): from 16 s (3 steps) to 42 s (5 steps) on 16 vCPUs (AMD EPYC), summing to 4.5 min.", "r²SCAN single point with band energies, 3 runs (20 atoms, 36 k-points, bands at 67 k-points): 13 s each on 16 vCPUs (AMD EPYC), summing to 39 s.", "Together these used 83 vCPU-minutes."]}}